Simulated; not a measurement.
{"property": "binding energies and charge levels of a defect pair", "host": "zinc-blende GaAs", "formula": "GaAs", "space_group": "F-43m", "defect": "Be on a site of Ga next to S on a site of As", "symbol": "Be_Ga–S_As", "method": "The defects' values and the gaps are calculated by DFT, and not measured. The main ones are the hybrid HSE06's, with r²SCAN's beside them where those were obtained. The program is the DFT code, a plane-wave PAW code, at 420 eV, with one mean-value k-point in each supercell. In every functional the cell is held at r²SCAN's lattice, and the host's sites and the distances between them are r²SCAN's. At each charge r²SCAN relaxed many starts in the small cell (sites, bonds made or broken, spins and random moves), and the best of those in the main cell. HSE06 then relaxed the best few at the charges that might be stable, with further starts where a carrier might settle on one atom. In the main cell the lowest states' energies add r²SCAN's change from that k-point to a 2×2×2 mesh. Charged cells have Kumagai and Oba's correction (Phys. Rev. B 89, 195205), by our own code, with the static permittivity. Band edges are the perfect crystal's in the same functional, a hybrid's from a coarse mesh plus r²SCAN's change to a fine one, and they aren't shifted to the measured gap. As a check of the size, r²SCAN's lowest structures were relaxed again in the large cell. There is no spin–orbit coupling, dispersion term or vibrational energy. Each run's spin is collinear and fixed. Open shells with no net spin were tried only on dangling bonds in a covalent crystal, or where some moments had turned over by themselves. Holes on separate anions were mostly tried only with parallel spins, so their net spin is undecided.", "known_error": "Against 60 measured levels of pairs, most of them in Si and none a deep one in an oxide, this method's HSE06 missed by 0.09 eV on average and by at most 0.42, so close levels or spins may be in the wrong order, and 14 of the 60 came out metastable or at or beyond a band's edge. Against 18 measured binding energies HSE06 missed by 0.21 eV on average and by at most 0.74, nearly always binding too strongly. Other functionals' values weren't checked against measurements. Levels in wide-gap oxides and nitrides are probably less sure, since they move with the share of exact exchange. The large cell moved about 95% of r²SCAN's levels and bindings by 0.09 eV or less, though it tends to move a layered host's further. Searching 61 defects again, with three times the random moves, found a lower state in HSE06 for 5 of them, by 0.2 to 0.5 eV, and at 7 of 183 stable charges.", "definitions": "The two parts are nearest neighbours of their kinds of site, and an interstitial lies beside its partner or on an atom beside it. A binding energy is the separate parts' energy less the pair's, so it's positive where they attract. At a fixed charge the parts share it in the cheapest way that their counted states allow, which may leave a hole (h⁺) or an electron (e⁻) to the crystal. At a given Fermi level each has its own stable charge, and electrons come and go at that level. A neutral defect is the lowest of its neutral state and its charged ones with their carriers given to the crystal, at the band's edge or self-trapped. Each charge has the lowest sites, shape and spin that were found for it, so a level may join states on unlike sites. Levels are thermodynamic. Stable charges, structures and unlabelled values are HSE06's. A level at or just beyond an edge is of a localised state, and may lie inside the real gap, above all where HSE06's is too narrow. Another functional's values are for the same charges, from its own valence band, and may lie outside its own gap. They're left out where no such state was obtained in it, or its lowest isn't counted. A state isn't counted if a carrier has over 30% of its weight spread on the far half of the atoms, so shallow, hydrogen-like levels are missing, and such a donor or acceptor shows as charged across the gap. Nor is one in which the host breaks down at an extreme charge, by joining its anions with more holes than the parts bring or by further atoms leaving their sites, though most that have a milder charge's shape do count, as do most pairs with v_O at +2. Such states weren't searched in full. A state's energy is its cell's less the perfect cell's, with its electrons exchanged at the valence band's top and no reservoir for its atoms. Its nearest atoms are in Å from its middle. An atom's moment is the spin in its share of the cell, which can be a neighbour's dangling bond's. A small v is a vacancy.", "notes_with_values_in_HSE06_unless_they_name_another_method": [], "band_gap_eV": {"HSE06": 1.35, "r2SCAN": 0.96}, "binding_energies": {"at_fixed_charge": [{"reaction": "Be_Ga(-1) + S_As(+1) → Be_Ga–S_As(0)", "binding_eV": {"HSE06": 0.43, "r2SCAN": 0.43, "r2SCAN_in_the_large_cell": 0.43}}], "by_fermi_level_in_HSE06": [{"fermi_level": "the valence band's top", "reaction": "Be_Ga(-1) + S_As(+1) → Be_Ga–S_As(0)", "binding_eV": {"HSE06": 0.43}}, {"fermi_level": "mid-gap", "reaction": "Be_Ga(-1) + S_As(+1) → Be_Ga–S_As(0)", "binding_eV": {"HSE06": 0.43}}, {"fermi_level": "the conduction band's bottom", "reaction": "Be_Ga(-1) + S_As(+1) → Be_Ga–S_As(0)", "binding_eV": {"HSE06": 0.43}}], "between_neutral_defects_in_HSE06": {"binding_eV": {"HSE06": 1.77}, "with_their_carriers_in_the_crystal": ["Be_Ga(-1)", "S_As(+1)"]}, "further_apart_in_r2SCAN": {"charge": 0, "about": "Some pairings beyond nearest neighbours, on the nearest pair's kinds of site, each relaxed once at its spin, with no search. A negative energy means that it's bound more strongly.", "pairings": [{"sites_apart_Å": 4.7, "energy_above_the_nearest_pair_eV": {"r2SCAN": 0.19}}]}}, "stable_charges_in_HSE06": [0], "charge_transition_levels": [], "parts_alone": {"Be_Ga": {"stable_charges_in_HSE06": [-1], "charge_transition_levels": []}, "S_As": {"stable_charges_in_HSE06": [1], "charge_transition_levels": []}}, "states": [{"method": "HSE06, with r²SCAN's change to the finer mesh in its energy", "charge": 0, "stable_for_fermi_levels_eV": [0.0, 1.35], "net_spin_μB": 0, "structure": "One Be lies on a 4-fold site of Ga, with 1 S at 2.28 Å and 3 As at 2.29 Å. One S lies on a 4-fold site of As, with 1 Be at 2.28 Å and 3 Ga at 2.47 Å. Those two atoms are 2.28 Å apart.", "energy_eV": {"HSE06": 7645.052}, "of_which_Kumagai_Oba_correction_eV": 0, "nearest_atoms": ["Be 0.66 -0.66 0.66", "S -0.66 0.66 -0.66", "As 2.00 0.63 2.00", "As 2.00 -2.00 -0.63", "As -0.63 -2.00 2.00", "Ga 0.70 2.11 -2.11", "Ga -2.12 -0.70 -2.11", "Ga -2.12 2.12 0.70"]}], "search": {"charges_tried": [-2, -1, 0, 1, 2], "r2SCAN_relaxations_in_the_small_cell": 181, "r2SCAN_relaxations_in_the_main_cell": 10, "HSE06_relaxations": 1}, "host_crystal": {"lattice": "relaxed in r²SCAN", "primitive_cell_Å": ["2.8335 -2.8335 0.0000", "-2.8335 0.0000 -2.8333", "2.8335 2.8335 0.0000"], "atoms_Å": ["Ga 0.0000 0.0000 0.0000", "As 1.4167 -1.4167 -1.4167"], "static_permittivity_in_r2SCAN_xx_yy_zz": [13.6, 13.6, 13.6], "supercells": {"small": {"atoms": 64, "nearest_image_Å": 11.3}, "main": {"atoms": 216, "nearest_image_Å": 17.0, "matrix": [[3, 6, 3], [3, 0, 3], [3, 0, -3]], "k_point": [0.23, -0.23, -0.25]}, "large": {"atoms": 440, "nearest_image_Å": 23.7}}}, "run_times": ["search of many r²SCAN relaxations, four at a time, in the small cell, 9 runs (64 atoms): 568 to 2,656 s each on 16 vCPUs (AMD EPYC).", "r²SCAN relaxation, in the main cell: 72 s on 32 vCPUs (AMD EPYC).", "r²SCAN relaxation, in the main cell, 11 runs: 7 to 19 s each on one H100.", "HSE06 band edges, in the primitive cell (2 atoms): 15 s on 32 vCPUs (AMD EPYC).", "r²SCAN band edges, in the primitive cell, 2 runs (2 atoms): 6 to 25 s each on 32 vCPUs (AMD EPYC).", "HSE06 relaxation, in the main cell, 2 runs: 16 to 19 s each on one H100.", "r²SCAN single point, in the main cell on 2×2×2 k-points: 273 s on 32 vCPUs (AMD EPYC).", "r²SCAN single point, in the main cell on 2×2×2 k-points, 5 runs: 11 s each on one H100.", "r²SCAN single point, in the main cell: 5 s on one H100.", "r²SCAN relaxation, in the large cell, 2 runs: 14 to 18 s each on one H100."]}